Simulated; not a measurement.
{"formula": "Na2TlGdI6", "space_group": "C2", "property": "magnetic ordering temperature, exchange couplings and magnons", "method": {"name": "r²SCAN+rVV10 fit to collinear orders' energies, with a classical Monte Carlo", "program": "The DFT code and UppASD 6.0.2", "known_error": "Our tests had too few crystals with such spins to give its error."}, "notes": ["These values belong to the calculated collinear order, which may well not be the real one, and another order would have others.", "The couplings are from the energies of collinear orders, with the relaxed crystal held. 14 runs were made, in cells of up to 40 atoms. The k-meshes have 9 to 18 points.", "The Curie–Weiss temperature is much rougher than an ordering temperature, and can have the wrong sign where couplings compete.", "With the same couplings, quantum spins S would have mean-field and Curie–Weiss temperatures (S + 1)/S times as large as these classical ones.", "The model leaves out the spins' dipolar energy, which matters where they order at a few kelvin.", "The values leave out spin–orbit coupling.", "The remaining notes are on the crystal's structure and ground state.", "Without spin–orbit coupling, the gap in r²SCAN+rVV10 of a halide of Tl or Pb is typically about 10% too narrow.", "With spin–orbit coupling a gap in r²SCAN+rVV10 is usually too narrow, so it needn't be nearer the real one than the gap without.", "r²SCAN+rVV10 can choose the wrong magnetic order, or give one to a crystal that really has none."], "caution": "Some of these results are doubtful; see the notes after them.", "structure": {"cell": {"a": 7.771, "b": 13.581, "c": 8.348, "beta": 109.13}, "sites": [["Na", "2a", 0, 0, 0], ["Na", "2a", 0, 0.3379, 0], ["Tl", "2b", 0, 0.8397, 0.5], ["Gd", "2a", 0, 0.6711, 0], ["I", "4c", 0.2447, 0.829, 0.2256], ["I", "4c", 0.2373, 0.5122, 0.2253], ["I", "4c", 0.2444, 0.6672, 0.776]], "relaxed_in": "r²SCAN+rVV10", "starting_structure": "a calculated one, made by putting other elements into a structure from the Materials Project or the Crystallography Open Database and relaxing it with the learned potential PET-OMat"}, "values": {"curie_temperature_K": null}, "ground_state": {"method": "r²SCAN+rVV10", "program": "dft", "energy_above_hull_meV_per_atom": 19, "magnetic_order": "ferromagnetic", "kind_of_order_is_decided_in_this_method": false}, "notes_on_the_results": {"notes": ["The fit is too poor for any of the figures below to be given as a value. Such a misfit comes from couplings of more than two spins, from orbitals that are filled differently in different orders, or from longer couplings than could be fitted.", "They are fitted to E = −Σ J e·e over pairs of unit vectors, so a positive J favours parallel spins. There are 4 couplings, out to 9.4 Å, which take in those of longer bonds. Of the couplings, 3 are too small to tell from none, and taken as none. The fit misses the energies by 0.02 meV per spin, where those energies span 0.07 meV per spin. The spins are Gd 7.0 μB, by the orders' net moments.", "The chief couplings in meV, each with the first atom's number of such neighbours: Gd–Gd −0.01 (4 at 7.82 Å).", "All of one atom's couplings add up to: Gd −0.04 meV.", "Cooled in UppASD, the model ends in a spiral or canted state, 0.04 meV per spin below this order. In that state the Gd–Gd pairs at 7.82 Å that are parallel in this order have a mean cosine of −1.00.", "In a classical Monte Carlo (UppASD) the cooled state orders at 0.07 K, against 0.17 K in mean field. That state isn't the collinear order that was calculated. In one direction its order has next to no stiffness, since its layers or chains are hardly coupled or since couplings cancel, and a lone layer or chain of such spins never quite orders. So the Monte Carlo's figure is only an estimate: the temperature at which the order spreads across the finite sample that was simulated, or across one of its layers. Whether and where the real crystal orders would depend on its anisotropy and on quantum fluctuations, which are left out. The Curie–Weiss temperature is −0.17 K for these classical spins.", "The remaining notes are on the crystal's structure and ground state.", "The magnetic order is undecided, since the lowest states are too close to rank with confidence. The spins lie 7.8 Å or more apart and hardly couple, so they would be paramagnetic at all but the lowest temperatures."]}, "run_times": {"this_property": ["r²SCAN+rVV10 single point, 14 runs (spin-polarised): from 17 s (20 atoms, 12 k-points) to 46 s (40 atoms, 9 k-points) on 16 vCPUs, summing to 6.0 min.", "UppASD, classical Heisenberg Monte Carlo temperature scan with the model's ground state (1 spin and 2 couplings per cell, supercells of some thousands of spins): 43 s on 16 vCPUs (Intel Xeon).", "Together these used 1.8 vCPU-hours."]}}